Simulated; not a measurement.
{"title": "Later ligand exchange, on amorphous SiO₂ with 4.1 OH per nm²: first Pd(acac)₂ binds at O–H and loses acac as Hacac; and in this step the grafted group loses acac as Hacac to another O–H", "sort": "later ligand exchange", "process": "Steps of this sort occur in a precursor's half-cycle of atomic layer deposition. These molecules and this surface are one of many combinations that were calculated for comparison, and need not be a working process.", "equation": "O–H* + O–Pd(acac)* → (O)₂Pd* + Hacac", "notation": "A star marks what is bound to the surface. The atoms before a grafted atom count the surface's hydrogens that its ligands have taken, and it may be bonded to more. acac is acetylacetonato.", "surface": "amorphous SiO₂ with 4.1 OH per nm², carrying the product of O–H* + Pd(acac)₂ → O–Pd(acac)* + Hacac. Its Pd atom is bonded to one O and one OH of the face's own", "molecules": ["Pd(acac)₂, bis(acetylacetonato)palladium", "Hacac, acetylacetone (enol)"], "series": [{"series": "on amorphous SiO₂ with 4.1 OH per nm²: first M(acac)₂ binds at O–H and loses acac as Hacac; and in this step the grafted group loses acac as Hacac to another O–H", "what_changes": "the central atom M", "here": "Pd"}, {"series": "on amorphous SiO₂ with 4.1 OH per nm²: first PdL₂ binds at O–H and loses L as HL; and in this step the grafted group loses L as HL to another O–H", "what_changes": "the ligand L", "here": "acac"}], "method": {"slab": "The slab was cut from a glass that the learned potential PET-MAD-S 1.6 quenched from the melt, and that r²SCAN+rVV10 relaxed to zero stress. Its lower part is held, and the cut bonds there are capped with H or OH. That potential chose which silanols to condense, and annealed the top, and r²SCAN+rVV10 then chose among several forms. This is one patch of 1.5 nm² of one glass, whose sites differ from each other and from other patches'. It has strained small rings, and hollows about 5 Å deep. The first exchange was kept to silanols with another Si's within 3.2 Å, so that a second is in reach. For this record DFT relaxed all but the 34 held atoms of the slab's 115 (PdSi₂₉C₅H₁₈O₆₂), in a periodic cell of 12.05 by 12.04 Å at 91° (1.45 nm²) that is 25 Å high. Any DFT that went into making the slab beforehand, as for its lattice constants, was done in our DFT code, another plane-wave PAW code.", "dft": "Plane-wave PAW DFT in VASP 6.6.1, with a cutoff of 500 eV, the Γ point alone, Gaussian smearing of 0.01 eV and a dipole correction. Each gas is one molecule in a box, at the same cutoff. The PAW datasets are VASP's C_GW_new, H_GW, O_GW_new, Pd_sv_GW and Si, whose projectors are applied in real space on slabs. Structures were converged on r²SCAN+rVV10's own forces, to 0.03 eV/Å unless a doubt says otherwise, by our optimiser, in which a learned potential only chooses the next point, or for some of this step's minima by a preconditioned L-BFGS on DFT's forces alone. Each energy is then a single point from a fresh start, with its total moment held at a whole number. Where a closed shell on a slab had orbitals that polarise easily, or a narrow gap, a start with opposed moments was tried too, and a triplet if that won, if the gap was narrow or, in r²SCAN+rVV10, if one atom had filled and empty levels close together. A molecule with a small gap was tried at other total moments. Other methods began from r²SCAN+rVV10's moments, and on a slab kept an open shell's total. The lowest state is given, and that search can miss a lower one. The values in HSE06-D3(BJ), rev-vdW-DF2 and RPBE are such single points on r²SCAN+rVV10's structures, and not those methods' own minima or saddles. RPBE has no dispersion term, so can put a state that dispersion binds, as it does a large adsorbed molecule, far too high. Short launches in RPBE start each run, seed its spins, and print the charges of r²SCAN+rVV10's orbitals, which they then hold still. Their energies and forces, of which VASP can warn, aren't used.", "search": "Paths were searched with the potential PET-MAD (PET-MAD-S 1.6, learned from r²SCAN without spin), with D3(BJ) added. From 6 choices of reacting atoms it relaxed 205 poses with the bonds half made, tried to climb from 32 of them to saddles, and drove the bonds from 20 other starts, and found 40 paths, repeats included. The choices were of these sorts: at an OH bonded to one Pd and one Si, with that group's own hydrogen; at an OH bonded to one Si, with that group's own hydrogen; at an OH bonded to one Pd and one Si, with the proton of a neighbour, an OH bonded to one Si. A second learned potential made 186 further searches for saddles. 4 of the lowest paths were then tried in DFT. The record gives one that runs downhill from the gas if there is one, and otherwise the lowest, preferring those without side reactions. Each saddle has a negative curvature in DFT, and was followed down on both sides. A lower path, or another reaction altogether, may exist. For the product, DFT also began from a like step's form, with this step's elements put in and relaxed on a learned potential.", "clusters": "A value “on a cluster” is the slab's in HSE06-D3(BJ), plus the named method's less HSE06-D3(BJ)'s on C5H12O5PdSi, which is cut from each structure around the reacting atoms, with H on its 3 cut bonds. A gas is its own cluster. Those runs are PySCF's, all-electron and scalar-relativistic (X2C), with density fitting and no counterpoise correction. The functionals are in x2c-TZVPPall with added diffuse functions, and the VV10 and rVV10 terms are evaluated on densities that were converged without them. Whatever the cluster leaves out, such as most of a molecule's binding by dispersion, stays the hybrid's. As a test of the cut, the change from r²SCAN+rVV10 to HSE06-D3(BJ) in the barrier differs by 0.02 eV between cluster and slab, or 2% of that value. In six other cases, ωB97M-V's values on a cluster lay a mean 0.07 eV (6%) from its values on the whole slab in our DFT code, mostly binding more, and 0.19 eV (25%) for one adsorption.", "zero_point_terms": "They are harmonic, from the vibrations of 11 atoms at and around the reacting bonds, with all the others held. Each is for r²SCAN+rVV10's own states, and needn't suit a method whose value is between others. None is given for a value whose free molecule isn't wholly among those atoms. DFT's are from central differences of 0.03 Å, which soften the turning of an X–H, so that a free H₂'s or HF's reads up to about 200i cm⁻¹. "}, "known_errors": ["This sort of step missed our check against measurements. Against 4 measured apparent activation energies, of silanes with silica's OH and of water with Al–CH₃, with zero-point terms added, r²SCAN+rVV10 was off by 0.27 eV on average (31% of their mean size), and too low in 2. On the same structures the error was 0.26 eV (30%) in HSE06-D3(BJ), 0.28 eV (33%) in rev-vdW-DF2, 0.48 eV (56%) in RPBE. Of 5 differences over 0.3 eV between those cases, r²SCAN+rVV10 had the right sign in 3, and was off by 0.45 eV (55%) on average. One reference was measured in supercritical CO₂, and one is our slope through two measured rates. No barrier of a metal precursor, or on a nitride, was checked. As a rough test of energies, one molecule's ligand exchanges in r²SCAN+rVV10 released this share of a whole cycle's measured heat, which includes the film's condensation: 72% for Al₂O₃. These checks, and any counts of repeated searches, are from calculations in our DFT code, another code. On our DFT code's structures for 81 cases, VASP's barriers and energies differed from that code's by a mean 0.016 eV in r²SCAN+rVV10 (1.4% of their mean size), by 0.009 eV or less in HSE06-D3(BJ) and RPBE (under 1%), and by 0.031 eV in rev-vdW-DF2 (3%). In the 38 quickest of 64 cases that were repeated whole, r²SCAN+rVV10's values differed by a median 0.013 eV (1%). But three of those searches ended with another path or site, and had values up to fourfold, or 1.5 eV, apart.", "In 97 random steps of this kind, searched with one potential, a second search with twice the tries found a path more than 0.1 eV lower, or one with no barrier, in 16, where barriers averaged 0.9 eV. Three slower ones hadn't ended, and neither search can find a mechanism that wasn't among its routes.", "In our DFT code, a finer k-mesh moved barriers and reaction energies by under 0.01 eV on average (under 1%), and by 0.17 eV at most.", "Energies are electronic ones, extrapolated to no smearing, with no zero-point, thermal or entropy terms and no spin–orbit coupling. They hold for this slab and coverage, and the slab's size wasn't varied for this case."], "doubts": ["Some of these results are doubtful; see the notes after them."], "reacting_bonds": {"site_and_mechanism": "at an OH bonded to one Si, with that group's own hydrogen", "bonds_to_form": ["H95–O104", "Pd101–O94"], "bonds_to_break": ["O94–H95"], "bonds_free_to_break_or_stay": ["Pd101–O104", "Pd101–O108"]}, "outcome": "One saddle was found on the path. The path's largest rise is from the path's start to the products apart.", "values": [{"quantity": "barrier", "definition": "The energy of the saddle less that of the path's start.", "eV": {"r²SCAN+rVV10": 1.04, "HSE06-D3(BJ)": 1.05, "rev-vdW-DF2": 0.98, "RPBE": 1.19, "ωB97M-V on a cluster": 1.06}, "agreement": "The slab's 3 methods with dispersion span 0.07 eV, or 7% of r²SCAN+rVV10's value.", "zero_point_term_to_add_eV": {"r²SCAN+rVV10": -0.09}}, {"quantity": "reverse barrier", "definition": "The energy of the saddle less that of the path's end.", "eV": {"r²SCAN+rVV10": 0.13, "HSE06-D3(BJ)": 0.16, "rev-vdW-DF2": 0.11, "RPBE": 0.12, "ωB97M-V on a cluster": 0.22}, "agreement": "The slab's 3 methods with dispersion span 0.05 eV, or 38% of r²SCAN+rVV10's value.", "zero_point_term_to_add_eV": {"r²SCAN+rVV10": -0.11}}, {"quantity": "largest rise", "definition": "Each method's own largest rise from one state to a later one, between the reactants and the products, among the states that it calculated. In r²SCAN+rVV10 it's from the path's start to the products apart.", "eV": {"r²SCAN+rVV10": 3.69, "HSE06-D3(BJ)": 3.57, "rev-vdW-DF2": 3.44, "RPBE": 2.25, "ωB97M-V on a cluster": 3.59}, "agreement": "The slab's 3 methods with dispersion span 0.25 eV, or 7% of r²SCAN+rVV10's value."}, {"quantity": "reaction energy"}, {"quantity": "reaction energy to the lowest product found"}, {"quantity": "reaction energy before anything leaves"}, {"quantity": "desorption energy of what leaves", "definition": "The energy of the products apart less that of the path's end. It includes the surface's relaxation afterwards, and no barrier to it was searched for.", "eV": {"r²SCAN+rVV10": 2.77, "HSE06-D3(BJ)": 2.67, "rev-vdW-DF2": 2.56, "RPBE": 1.19, "ωB97M-V on a cluster": 2.74}, "agreement": "The slab's 3 methods with dispersion agree on the sign, and span 0.21 eV, or 8% of r²SCAN+rVV10's value. RPBE, without dispersion, has the same sign as r²SCAN+rVV10."}], "rate_constants": {"about": "log₁₀ of rates in s⁻¹ over one saddle at one site, by harmonic transition-state theory. Each takes its method's energies, and r²SCAN+rVV10's quantum vibrations of the atoms that the zero-point terms cover, with those under 50 cm⁻¹ raised to that. The spread is that of the methods with dispersion. It isn't the whole error, since tunnelling, other paths, anharmonic motion and the other atoms' entropy are left out. None is given where a barrier is too low for the theory, or from a molecule that the method binds by under 3kT. They haven't been checked against measurements, and aren't rates of growth or etching.", "tables": [{"of": "From the path's start over the saddle. The products lie above this saddle, so the whole step can be far slower.", "rates": [{"celsius": 100, "log10_per_second": {"r²SCAN+rVV10": -0.3, "HSE06-D3(BJ)": -0.4, "rev-vdW-DF2": 0.5, "RPBE": -2.2, "ωB97M-V on a cluster": -0.6}, "spread_in_decades": 1.1}, {"celsius": 200, "log10_per_second": {"r²SCAN+rVV10": 2.5, "HSE06-D3(BJ)": 2.4, "rev-vdW-DF2": 3.1, "RPBE": 0.9, "ωB97M-V on a cluster": 2.2}, "spread_in_decades": 0.9}, {"celsius": 300, "log10_per_second": {"r²SCAN+rVV10": 4.3, "HSE06-D3(BJ)": 4.2, "rev-vdW-DF2": 4.8, "RPBE": 3.0, "ωB97M-V on a cluster": 4.1}, "spread_in_decades": 0.7}, {"celsius": 400, "log10_per_second": {"r²SCAN+rVV10": 5.5, "HSE06-D3(BJ)": 5.5, "rev-vdW-DF2": 6.0, "RPBE": 4.4, "ωB97M-V on a cluster": 5.4}, "spread_in_decades": 0.6}]}, {"of": "Backwards from the path's end over the saddle. The molecule can desorb instead, so this doesn't rank gases by how readily they react.", "rates": [{"celsius": 100, "log10_per_second": {"r²SCAN+rVV10": null, "HSE06-D3(BJ)": null, "rev-vdW-DF2": null, "RPBE": null, "ωB97M-V on a cluster": 11.2}}, {"celsius": 200, "log10_per_second": {"r²SCAN+rVV10": null, "HSE06-D3(BJ)": null, "rev-vdW-DF2": null, "RPBE": null, "ωB97M-V on a cluster": 11.5}}, {"celsius": 300, "log10_per_second": {"r²SCAN+rVV10": null, "HSE06-D3(BJ)": null, "rev-vdW-DF2": null, "RPBE": null, "ωB97M-V on a cluster": 11.7}}, {"celsius": 400, "log10_per_second": {"r²SCAN+rVV10": null, "HSE06-D3(BJ)": null, "rev-vdW-DF2": null, "RPBE": null, "ωB97M-V on a cluster": 11.9}}]}]}, "notes": ["HSE06-D3(BJ)'s exact exchange is on VASP's coarser grid (PRECFOCK = Fast). "], "states": {"about": "All of these are r²SCAN+rVV10's, unless a key names another method. An atom's number is its place in the cell, and a bonded neighbour is any atom within about 1.3 times the sum of the covalent radii, which at a saddle can be a mere contact. Energies count from the surface before the step, with any arriving gas far away. An imaginary wavenumber is from DFT's curvature along a direction that the optimiser's model gave, so its size is roughly a lower limit. Stiff vibrations are the harmonic ones above 1300 cm⁻¹, of the atoms around the reacting bonds alone. A slab's gap and edges are those of the whole thin slab at its k-points, surface states and underside included, so they aren't the material's own. Where a molecule has no bound empty level, its LUMO is a state of its box. The dipole is the whole cell's, and is positive where its positive end is on top. Bader's charges are from VASP's smooth valence density, in basins that critic2 found, and in tests lay up to 0.23 e from those of our DFT code (about 6% of Si's, and 10% of H's). ", "in_order": [{"state": "the surface before the step", "is": "a minimum", "energy_eV": 0.0, "lengths_Å": {"H95–O104": 1.82, "Pd101–O94": 3.52, "O94–H95": 0.98, "Pd101–O104": 1.98, "Pd101–O108": 1.95}, "stiff_vibrations_per_cm": [1393, 1512, 3232, 3450], "bonded_neighbours_Å": {"O94": "H95 0.98, Si72 1.62", "H95": "O94 0.98", "Pd101": "O108 1.95, O104 1.98, O97 2.00, O96 2.08", "O104": "C103 1.29, Pd101 1.98", "O108": "C106 1.28, Pd101 1.95"}, "bader_charges_e": {"O94": -1.48, "H95": 0.69, "Pd101": 0.96, "O104": -1.15, "O108": -1.08}, "gap_eV": {"r²SCAN+rVV10": 2.7, "HSE06-D3(BJ)": 4.12}, "band_edges_from_the_vacuum_eV": {"r²SCAN+rVV10": {"highest_filled": -5.98, "lowest_empty": -3.28}, "HSE06-D3(BJ)": {"highest_filled": -6.74, "lowest_empty": -2.62}}, "dipole_e_Å": -0.18}, {"state": "the path's start", "is": "a minimum", "energy_eV": -0.19, "lengths_Å": {"H95–O104": 2.32, "Pd101–O94": 2.12, "O94–H95": 0.97, "Pd101–O104": 1.96, "Pd101–O108": 1.95}, "stiff_vibrations_per_cm": [1400, 1513, 2559, 3720], "bonded_neighbours_Å": {"O94": "H95 0.97, Si72 1.67, Pd101 2.12", "H95": "O94 0.97", "Pd101": "O108 1.95, O104 1.96, O97 2.04, O94 2.12", "O104": "C103 1.28, Pd101 1.96", "O108": "C106 1.28, Pd101 1.95"}, "bader_charges_e": {"O94": -1.4, "H95": 0.69, "Pd101": 0.96, "O104": -1.11, "O108": -1.07}, "gap_eV": {"r²SCAN+rVV10": 2.63, "HSE06-D3(BJ)": 3.96}, "dipole_e_Å": -0.24, "other_bonds_since_the_reactants": "O96–Pd101 parted"}, {"state": "the saddle", "is": "a saddle", "energy_eV": 0.85, "lengths_Å": {"H95–O104": 1.09, "Pd101–O94": 2.04, "O94–H95": 1.44, "Pd101–O104": 2.0, "Pd101–O108": 1.99}, "angles_deg": {"O94–H95–O104": 133, "Pd101–O104–H95": 82, "H95–O94–Pd101": 74, "O104–Pd101–O94": 70, "O108–Pd101–O94": 164}, "imaginary_wavenumber_per_cm": 696, "stiff_vibrations_per_cm": [1342, 1513, 2088, 3077], "bonded_neighbours_Å": {"O94": "Si72 1.62, Pd101 2.04", "H95": "O104 1.09", "Pd101": "O108 1.99, O104 2.00, O97 2.01, O94 2.04", "O104": "H95 1.09, C103 1.34, Pd101 2.00", "O108": "C106 1.26, Pd101 1.99"}, "bader_charges_e": {"O94": -1.37, "H95": 0.68, "Pd101": 0.95, "O104": -1.18, "O108": -1.08}, "gap_eV": {"r²SCAN+rVV10": 2.6, "HSE06-D3(BJ)": 4.11}, "dipole_e_Å": -0.04, "other_bonds_since_the_reactants": "O96–Pd101 parted"}, {"state": "the path's end", "is": "a minimum", "energy_eV": 0.72, "lengths_Å": {"H95–O104": 0.98, "Pd101–O94": 1.98, "O94–H95": 2.26, "Pd101–O104": 2.03, "Pd101–O108": 2.0}, "stiff_vibrations_per_cm": [1403, 1549, 3175, 3578], "bonded_neighbours_Å": {"O94": "Si72 1.60, Pd101 1.98", "H95": "O104 0.98", "Pd101": "O94 1.98, O108 2.00, O97 2.00, O104 2.03", "O104": "H95 0.98, C103 1.36, Pd101 2.03", "O108": "C106 1.26, Pd101 2.00"}, "bader_charges_e": {"O94": -1.37, "H95": 0.7, "Pd101": 0.98, "O104": -1.19, "O108": -1.1}, "gap_eV": {"r²SCAN+rVV10": 2.54, "HSE06-D3(BJ)": 3.93}, "dipole_e_Å": 0.07, "other_bonds_since_the_reactants": "O96–Pd101 parted"}, {"state": "the surface after the step", "is": "a minimum", "lengths_Å": {"Pd101–O94": 1.89}, "stiff_vibrations_per_cm": [3494], "bonded_neighbours_Å": {"O94": "Si72 1.63, Pd101 1.89", "Pd101": "O94 1.89, O97 1.93"}, "bader_charges_e": {"O94": -1.19, "Pd101": 0.88}, "gap_eV": {"r²SCAN+rVV10": 1.19, "HSE06-D3(BJ)": 2.8}, "band_edges_from_the_vacuum_eV": {"r²SCAN+rVV10": {"highest_filled": -6.95, "lowest_empty": -5.76}, "HSE06-D3(BJ)": {"highest_filled": -8.0, "lowest_empty": -5.2}}, "dipole_e_Å": -0.25, "other_bonds_since_the_reactants": "O96–Pd101 parted"}, {"state": "the leaving gas", "is": "a molecule of C₅H₈O₂", "lengths_Å": {"H95–O104": 1.03}, "stiff_vibrations_per_cm": [1334, 1552, 1633, 2596], "bonded_neighbours_Å": {"H95": "O104 1.03", "O104": "H95 1.03, C103 1.32", "O108": "C106 1.25"}, "bader_charges_e": {"H95": 0.69, "O104": -1.24, "O108": -1.19}, "homo_lumo_gap_eV": {"r²SCAN+rVV10": 4.07, "HSE06-D3(BJ)": 4.95}}]}, "structures": {"about": "Positions in Å of the reacting groups and the atoms that hold them, with the vacuum along +z. The slab is periodic in its plane, so two bonded atoms may be printed a cell apart. The minima and saddles are r²SCAN+rVV10's.", "the path's start": "Si72 8.57 5.82 14.58; O94 7.35 6.04 15.70; H95 6.81 6.84 15.68; O97 7.42 3.00 16.00; Pd101 5.99 4.46 16.09; C102 2.82 7.00 17.13; C103 3.53 5.77 16.64; O104 4.77 5.96 16.38; C105 2.85 4.56 16.55; C106 3.42 3.31 16.31; C107 2.52 2.11 16.15; O108 4.67 3.04 16.21; H109 3.13 7.17 18.17; H110 3.13 7.87 16.55; H111 1.74 6.88 17.10; H112 1.78 4.59 16.69; H113 1.83 2.04 17.00; H114 3.11 1.20 16.06; H115 1.90 2.24 15.26", "the saddle": "Si72 8.52 5.86 14.64; O94 7.29 6.10 15.67; H95 5.97 6.65 15.64; O97 7.29 3.00 16.01; Pd101 6.01 4.51 15.71; C102 3.70 7.65 16.92; C103 3.89 6.33 16.28; O104 4.98 6.21 15.50; C105 3.05 5.26 16.42; C106 3.27 3.90 16.01; C107 2.07 3.01 15.92; O108 4.38 3.36 15.77; H109 4.40 7.72 17.77; H110 3.95 8.46 16.24; H111 2.69 7.77 17.30; H112 2.08 5.46 16.87; H113 1.47 3.08 16.83; H114 2.38 1.98 15.75; H115 1.43 3.35 15.10", "the path's end": "Si72 8.52 5.79 14.64; O94 7.34 5.98 15.70; H95 5.30 6.92 15.96; O97 7.31 3.03 15.99; Pd101 6.00 4.53 15.79; C102 3.11 7.33 17.06; C103 3.54 6.07 16.41; O104 4.75 6.13 15.78; C105 2.84 4.91 16.40; C106 3.28 3.61 15.95; C107 2.22 2.58 15.74; O108 4.47 3.25 15.79; H109 3.71 7.47 17.97; H110 3.28 8.19 16.42; H111 2.06 7.28 17.34; H112 1.81 4.98 16.74; H113 1.64 2.43 16.66; H114 2.66 1.63 15.43; H115 1.50 2.93 14.99"}, "notes_on_the_results": {"doubts": ["The step draws O97 and O94, which are to hold Pd101, from 4.8 to 3.0 Å apart. Its energies include any strain of that, and may be far lower at a closer pair.", "This path's product lies 1.2 eV above the lowest that was found in r²SCAN+rVV10, so the rise to it is this path's alone, and the step's may be far lower."]}, "run_times": ["search for the lowest product with the learned potential PET-MAD and D3(BJ), 2 runs (115 to 130 atoms): 787 to 985 s each on 16 vCPUs (AMD EPYC).", "first guesses at the step's saddles with the learned potential PET-MAD and D3(BJ), 2 runs (115 to 130 atoms): 450 to 637 s each on 16 vCPUs (AMD EPYC).", "relaxations with a learned potential, and not DFT, 2 runs (100 to 115 atoms): 39 to 57 s each on one shared H100.", "checks of the proposed structures with the learned potential PET-MAD and D3(BJ), 3 runs (115 to 130 atoms): 118 to 214 s each on 8 vCPUs (AMD EPYC).", "search for the step's paths with the learned potential PET-MAD and D3(BJ) (115 atoms): 4,356 s on 16 vCPUs (AMD EPYC).", "searches for saddles and their ends with a learned potential, and not DFT, 3 runs (115 atoms): 12 to 149 s each on one shared H100.", "single points of a molecule or a capped cluster in HSE06-D3(BJ), ωB97M-V, r²SCAN+rVV10, in a triple-zeta basis, in PySCF, 4 runs (24 atoms): 210 to 260 s each on 16 vCPUs (AMD EPYC, Intel Xeon).", "single points of a molecule or a capped cluster in HSE06-D3(BJ), ωB97M-V, r²SCAN+rVV10, in a triple-zeta basis, in PySCF, 2 runs (9 to 15 atoms): 67 to 85 s each on 8 vCPUs (AMD EPYC)."]}